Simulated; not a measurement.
{"formula": "Nb2W8Mo", "space_group": "C2/m", "property": "relaxed structure and formation energy", "method": {"name": "r²SCAN", "program": "dft", "known_error": "On alloys and other crystals with few anions or none in our tests, it missed measured formation enthalpies by 0.05 eV per atom and volumes by 1.5% on average. Its competing phases and elements may have used any of our builds. Put on one zero, their energies agreed within 0.13 meV per atom in nine of ten, but about one magnetic run in fifty ended in another state."}, "notes": ["A learned potential took the relaxation's first steps, and DFT finished it. No distortion of lower symmetry was looked for, except any that an order of spins or orbitals brings, so the crystal may be unstable against one.", "The values with spin–orbit coupling rest on a further run, with no atom moved. All the others leave it out.", "The hull is built from a list of measured and predicted phases of these elements, in the same method. Most of those were relaxed by a learned potential and then loosely by DFT, which in a few left the potential's cell as it was.", "In our tests the cohesive energies of 22 transition metals missed by 0.4 eV per atom on average, and a compound carries its elements' errors in proportion.", "The states at the Fermi level are averaged over about 0.1 eV.", "A label such as W1 counts that element's sites, in the structure's order.", "The formation energy is relative to bcc Nb, bcc W and bcc Mo.", "Our list of phases has no other structure of this formula, so none was compared."], "structure": {"cell": {"a": 16.271, "b": 3.183, "c": 7.128, "beta": 105.21}, "sites": [["Nb", "4i", 0.2735, 0, 0.3616], ["W", "4i", 0.089, 0, 0.4517], ["W", "4i", 0.1807, 0, 0.9102], ["W", "4i", 0.3657, 0, 0.8228], ["W", "4i", 0.4554, 0, 0.2735], ["Mo", "2a", 0, 0, 0]], "relaxed_in": "r²SCAN", "before_relaxation": {"source": "a calculated one from the Alexandria database", "space_group": "C2/m", "cell": {"a": 16.356, "b": 3.196, "c": 7.17, "beta": 105.25}, "sites": [["Nb", "4i", 0.2735, 0, 0.3616], ["W", "4i", 0.089, 0, 0.4515], ["W", "4i", 0.1807, 0, 0.9104], ["W", "4i", 0.3657, 0, 0.8226], ["W", "4i", 0.4554, 0, 0.2735], ["Mo", "2a", 0, 0, 0]]}}, "values": {"formation_energy_eV_per_atom": -0.039, "energy_above_hull_meV_per_atom": 21, "cohesive_energy_eV_per_atom": 7.52, "band_gap_eV": 0.0, "states_at_fermi_level_per_eV_per_atom": 0.39, "unenhanced_sommerfeld_coefficient_mJ_per_K2_per_mol_of_atoms": 0.91, "density_g_per_cm3": 16.34, "volume_Å3_per_atom": 16.19, "magnetic_order": "none", "formation_energy_with_spin_orbit_eV_per_atom": -0.032, "band_gap_with_spin_orbit_eV": 0.0, "states_at_fermi_level_with_spin_orbit_per_eV_per_atom": 0.37, "dimensions_of_bonding": 3, "is_polar": false, "nearest_neighbours_Å": {"W–W": 2.72, "W–Mo": 2.73, "Nb–W": 2.76}, "neighbours": {"Nb": "10 W (6 at 2.76 to 2.80 and 4 at 3.18 to 3.24 Å) and 4 Nb (2 at 2.79 and 2 at 3.18 Å)", "W1": "10 W (6 at 2.72 to 2.77 and 4 at 3.15 to 3.22 Å), 3 Nb (2 at 2.78 and 1 at 3.23 Å) and 1 Mo at 3.16 Å", "W2": "10 W (6 at 2.74 to 2.78 and 4 at 3.18 to 3.23 Å), 3 Nb (2 at 2.76 and 1 at 3.18 Å) and 1 Mo at 3.17 Å", "W3": "2 Mo at 2.73 Å, 9 W (4 at 2.74 to 2.77 and 5 at 3.16 to 3.23 Å) and 3 Nb (2 at 2.80 and 1 at 3.24 Å)", "W4": "11 W (6 at 2.72 to 2.76 and 5 at 3.16 to 3.18 Å), 2 Mo at 2.76 Å and 1 Nb at 3.18 Å", "Mo": "12 W (8 at 2.73 to 2.76 and 4 at 3.16 to 3.17 Å) and 2 Mo at 3.18 Å"}, "lowest_mixture_of_other_formulas": [{"formula": "NbW5", "space_group": "Cmmm", "share_of_atoms": 0.818, "formation_energy_eV_per_atom": -0.05, "structure_is_from": "Alexandria"}, {"formula": "NbWMo2", "space_group": "Fm-3m", "share_of_atoms": 0.182, "formation_energy_eV_per_atom": -0.107, "structure_is_from": "OQMD"}], "energy_above_that_mixture_meV_per_atom": 21}, "notes_on_the_results": {"notes": ["No lower state came from starting with parallel spins."]}, "run_times": {"relaxation_and_ground_state": ["The learned potential PET-MAD, first guess at the structure, which DFT may not use (11 atoms): 10 s on 4 vCPUs (AMD EPYC).", "r²SCAN single point, 2 runs (11 atoms): 19 s (60 k-points, spin-polarised) and 21 s (192 k-points, light settings) on 4 vCPUs (Intel Xeon).", "r²SCAN single point, 3 runs (11 atoms): from 5 s (192 k-points, spin-polarised, light settings) to 18 s (560 k-points) on 16 vCPUs, summing to 36 s.", "r²SCAN relaxation, 2 runs (11 atoms): 11 s (560 k-points, 4 steps) and 17 s (240 k-points, 6 steps) on 16 vCPUs.", "r²SCAN single point with band energies (11 atoms, 288 k-points, bands at 386 k-points): 16 s on 16 vCPUs (Intel Xeon).", "r²SCAN single point with density of states (11 atoms, 108 k-points, 864-point k-mesh for the density of states): 8 s on 16 vCPUs (Intel Xeon).", "r²SCAN+SOC single point with density of states (11 atoms, 108 k-points, 864-point k-mesh for the density of states): 36 s on 16 vCPUs (Intel Xeon).", "Together these used 36 vCPU-minutes."]}}